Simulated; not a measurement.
{"formula": "ZnO", "space_group": "P3m1", "property": "band gap", "method": {"name": "HSE06, without phonons or spin–orbit coupling, but for the values that name the coupling", "program": "dft", "known_error": "In our tests on 31 oxides and halides of Zn, Cd, Ga, In, Ge, Sn or Sb, HSE06's gap was nearly always narrower than the measured one, by 0.55 eV on average."}, "caution": "The crystal's structure or ground state is in some doubt; see the notes after the results.", "values": {"band_gap_eV": 2.45, "gap_type": "direct", "valence_top_at": "Γ", "conduction_bottom_at": "Γ", "least_direct_gap_eV": 2.45, "band_gap_with_spin_orbit_eV": 2.43}, "measured": ["Measured on ZnO (hexagonal): band gap 3.3 eV (4 K, direct).", "Measured on ZnO (wurtzite, P63mc): band gap 3.2 eV.", "Measured on ZnO (phase not stated): band gap 3.35 eV (bulk, listed as optical band gap).", "Measured on ZnO (P63mc): band gap 3.44 eV (0 K, direct).", "Measured on ZnO (phase not stated): band gap 3.37 eV (bulk literature value).", "Measured on ZnO (P63mc): band gap 3.37 eV (300 K)."], "structure": {"cell": {"a": 3.225, "c": 13.102}, "sites": [["Zn", "1a", 0, 0, 0], ["Zn", "1a", 0, 0, 0.3995], ["Zn", "1b", "1/3", "2/3", 0.1998], ["Zn", "1b", "1/3", "2/3", 0.5996], ["Zn", "1c", "2/3", "1/3", 0.7998], ["O", "1a", 0, 0, 0.2491], ["O", "1a", 0, 0, 0.8492], ["O", "1b", "1/3", "2/3", 0.0494], ["O", "1b", "1/3", "2/3", 0.4488], ["O", "1c", "2/3", "1/3", 0.649]], "relaxed_in": "r²SCAN", "starting_structure": "a calculated one from the Open Quantum Materials Database"}, "ground_state": {"method": "r²SCAN", "program": "dft", "energy_above_hull_meV_per_atom": 6, "band_gap_eV": 1.16, "magnetic_order": "none"}, "notes_on_the_results": {"notes": ["The gap with spin–orbit coupling is HSE06's, less the 0.02 eV that the coupling takes from the gap in r²SCAN on this structure.", "The remaining notes are on the crystal's structure and ground state.", "The crystal lies 6 meV per atom above another structure of this formula, a measured one (COD 2300450) in space group P6_3mc."]}, "run_times": {"this_property": ["HSE06 single point (10 atoms, 162 k-points): 14 s on 16 vCPUs (AMD EPYC).", "r²SCAN+SOC single point with band energies (10 atoms, 98 k-points, with a search for the band edges over many further k-points): 12 s on 16 vCPUs (AMD EPYC).", "Together these used 6.9 vCPU-minutes.", "Of these, the runs added for a study of the band edges with spin–orbit coupling (methods run: r²SCAN+SOC) used 3.2 vCPU-minutes.", "A calculation may also rest on runs that weren't added for it."]}}